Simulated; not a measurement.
{"formula": "Ca2IrIn3", "space_group": "P6_3/mmc", "property": "electric field gradients and quadrupole couplings", "method": {"name": "r²SCAN", "program": "dft", "known_error": "These runs use's own PAW data, which differ from the ground state's."}, "notes": ["The gradients are for atoms at rest. Vzz is the tensor's principal value of largest size. A coupling is the size of eQVzz/h, for the isotope's tabulated quadrupole moment Q (Stone, IAEA, INDC(NDS)-0833, 2021).", "Spin–orbit coupling is left out, which can move the gradients at and beside Ir and In. In our tests it moved some heavy elements' by next to nothing, and Bi's in Bi₂Se₃ by over half."], "caution": "Some of these results are doubtful; see the notes after them.", "structure": {"cell": {"a": 5.911, "c": 9.146}, "sites": [["Ca", "4f", "1/3", "2/3", 0.0527], ["Ir", "2a", 0, 0, 0], ["In", "6h", 0.8362, 0.6724, 0.25]], "relaxed_in": "r²SCAN", "starting_structure": "a calculated one from the Alexandria database"}, "values": {"sites": {"Ca": {"Vzz_1e21_V_per_m2": 1.81, "asymmetry": 0.0, "isotope": "43Ca", "quadrupole_coupling_size_MHz": 1.79, "highest_NQR_line_MHz": 0.383}, "Ir": {"Vzz_1e21_V_per_m2": -3.94, "asymmetry": 0.0, "Vzz_axis": "along c", "isotope": "191Ir", "quadrupole_coupling_size_MHz": 77.7, "highest_NQR_line_MHz": 38.8}, "In": {"Vzz_1e21_V_per_m2": -14.4, "asymmetry": 0.2, "isotope": "115In", "quadrupole_coupling_size_MHz": 269, "highest_NQR_line_MHz": 44.7}}}, "ground_state": {"method": "r²SCAN", "program": "dft", "energy_above_hull_meV_per_atom": 41, "magnetic_order": "none"}, "notes_on_the_results": {"notes": ["At Ir, a coarser mesh of k-points changes the gradient by 20%.", "By Löwdin's projections in the DFT code, Ir's d orbitals hold 8.19 electrons, and dxy + dx²−y² − (dxz + dyz)/2 − dz² is +0.12, with z along the axis of Vzz. These counts move charge from anions to cations, so they compare only between sites with like neighbours, and to about 0.03 electron. A positive imbalance makes Vzz more positive, but uneven p orbitals, which aren't counted, often outweigh it.", "The gradient at Ir is less sure than the known error says.", "At Ca and In, a coarser mesh of k-points may change the gradient by up to a quarter, or by 0.04 × 10²¹ V/m² where it is small."]}, "run_times": {"this_property": ["r²SCAN single point with electric field gradients (12 atoms, 847 k-points): 36 s on 4 vCPUs (Intel Xeon).", "r²SCAN single point with electric field gradients on a coarser k-mesh as a check (12 atoms, 486 k-points): 27 s on 4 vCPUs (Intel Xeon).", "r²SCAN single point (12 atoms, 486 k-points): 35 s on 4 vCPUs (AMD EPYC).", "Together these used 6.5 vCPU-minutes."]}}